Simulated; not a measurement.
{"formula": "Sc2Cr2O7", "space_group": "C2/m", "property": "band gap", "method": {"name": "HSE06, without phonons or spin–orbit coupling", "program": "dft", "known_error": "In our tests on 44 magnetic insulators of 3d metals, HSE06 missed the measured gap, mostly an edge of absorption, by 0.7 eV on average, and was usually too wide."}, "notes": ["Whether the gap is direct is judged in the zone of the magnetic cell, which is twice as large as the crystal's primitive cell and folds its bands.", "Excitations within a partly filled d shell can absorb light far below this gap.", "The remaining notes are on the crystal's structure and ground state.", "r²SCAN+U can choose the wrong magnetic order, or give one to a crystal that really has none."], "structure": {"cell": {"a": 6.26, "b": 8.903, "c": 5.022, "beta": 100.47}, "sites": [["Sc", "4g", 0, 0.3115, 0], ["Cr", "4i", 0.2535, 0, 0.3944], ["O", "2c", 0, 0, 0.5], ["O", "4i", 0.4302, 0, 0.7264], ["O", "8j", 0.2291, 0.1686, 0.2021]], "relaxed_in": "r²SCAN+U (U = 1 eV on Cr)", "starting_structure": "a calculated one from the Alexandria database"}, "values": {"band_gap_eV": 3.44, "gap_type": "indirect, but nearly direct", "least_direct_gap_eV": 3.46, "sizes_of_the_largest_moments_within_atomic_spheres_μB": {"Cr": 1.52}}, "ground_state": {"method": "r²SCAN+U", "program": "dft", "energy_above_hull_meV_per_atom": 71, "band_gap_eV": 1.88, "magnetic_order": "antiferromagnetic"}, "run_times": {"this_property": ["HSE06 single point with band energies (22 atoms, 30 k-points, bands at 9 k-points, spin-polarised): 45 s on 16 vCPUs (AMD EPYC)."]}}